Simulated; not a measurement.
{"formula": "Fe6OF11", "space_group": "Amm2", "property": "band gap", "method": {"name": "HSE06, without phonons or spin–orbit coupling", "program": "dft", "known_error": "In our tests on 44 magnetic insulators of 3d metals, HSE06 missed the measured gap, mostly an edge of absorption, by 0.7 eV on average, and was usually too wide."}, "notes": ["Whether the gap is direct is left open, since the calculated cell is nearly 3 copies of a smaller one, whose bands it folds together.", "HSE06 can hold up moments and open a false gap in a compound that is really a metal, as many with one d electron or a mixed valence are.", "The remaining notes are on the crystal's structure and ground state.", "r²SCAN+U can choose the wrong magnetic order, or give one to a crystal that really has none."], "values": {"band_gap_eV": 1.03, "gap_type": null, "least_direct_gap_eV": null, "sizes_of_the_largest_moments_within_atomic_spheres_μB": {"Fe": 3.98, "O": 0.28}}, "structure": {"cell": {"a": 3.215, "b": 6.721, "c": 19.976}, "sites": [["Fe", "2a", 0, 0, 0], ["Fe", "2a", 0, 0, 0.3257], ["Fe", "2a", 0, 0, 0.6631], ["Fe", "2b", 0.5, 0, 0.1498], ["Fe", "2b", 0.5, 0, 0.4939], ["Fe", "2b", 0.5, 0, 0.8312], ["O", "2a", 0, 0, 0.0975], ["F", "2a", 0, 0, 0.2244], ["F", "2a", 0, 0, 0.4256], ["F", "2a", 0, 0, 0.564], ["F", "2a", 0, 0, 0.7621], ["F", "2a", 0, 0, 0.8983], ["F", "4e", 0.5, 0.2019, 0.3262], ["F", "4e", 0.5, 0.2052, 0.9939], ["F", "4e", 0.5, 0.2076, 0.6648]], "relaxed_in": "r²SCAN+U (U = 2.5 eV on Fe)", "starting_structure": "a calculated one from the Materials Project"}, "ground_state": {"method": "r²SCAN+U", "program": "dft", "energy_above_hull_meV_per_atom": 15, "band_gap_eV": 0.53, "magnetic_order": "ferrimagnetic"}, "run_times": {"this_property": ["HSE06 single point with band energies, 2 runs (18 atoms, 63 k-points, bands at 5 k-points, spin-polarised): 42 to 94 s each on 16 vCPUs.", "PBEsol+U single point, 2 runs (18 atoms, 15 k-points, spin-polarised): 13 to 21 s each on 4 vCPUs (Intel Xeon).", "PBEsol+U search for the lowest filling of the orbitals (18 atoms, 15 k-points, spin-polarised, light settings): 2.9 min on 4 vCPUs (Intel Xeon).", "Together these used 50 vCPU-minutes."]}}